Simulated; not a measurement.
{"formula": "MgTi2Co3", "space_group": "P4/mmm", "property": "electric field gradients and quadrupole couplings", "method": {"name": "r²SCAN", "program": "dft", "known_error": "In our tests on 74 crystals, none a known magnet or with a U, 83 quadrupole couplings lay typically 10% from the measured ones, but small ones can be far off, and in four salts with nearly degenerate d orbitals Fe's Mössbauer splittings were mostly 1.6 to 3 times too large."}, "notes": ["The gradients are for atoms at rest. Vzz is the tensor's principal value of largest size. A coupling is the size of eQVzz/h, for the isotope's tabulated quadrupole moment Q (Stone, IAEA, INDC(NDS)-0833, 2021). A site's number counts its element's sites in the structure's order.", "The gradients are those of the magnetic state, whose order, uneven filling of the orbitals or slight distortion can give a site a gradient or an asymmetry that the structure's symmetry forbids. Where it makes a site's atoms differ, the largest is given. An NQR line leaves out the hyperfine field of that order, which would split it.", "The remaining notes are on the crystal's structure and ground state.", "r²SCAN puts the magnetic metals Cr, Fe and Co too low in energy beside many of their compounds, so one that has been made can seem unstable, most of all where that element is among its competing phases.", "r²SCAN can give a metal moments that are too large, or that the real one lacks, and can choose the wrong order."], "caution": "Some of these results are doubtful; see the notes after them.", "values": {"sites": {"Mg": {"Vzz_1e21_V_per_m2": -0.48, "asymmetry": 0.0, "isotope": "25Mg", "quadrupole_coupling_size_MHz": 2.32, "highest_NQR_line_MHz": 0.697}, "Ti": {"Vzz_1e21_V_per_m2": 0.87, "asymmetry": 0.0, "isotope": "49Ti", "quadrupole_coupling_size_MHz": 5.2, "highest_NQR_line_MHz": 1.11}, "Co1": {"Vzz_1e21_V_per_m2": -1.21, "asymmetry": 0.0, "Vzz_axis": "along c (towards a neighbouring Co)", "isotope": "59Co", "quadrupole_coupling_size_MHz": 12.3, "highest_NQR_line_MHz": 2.63}, "Co2": {"Vzz_1e21_V_per_m2": -1.19, "asymmetry": 0.0, "Vzz_axis": "along c", "isotope": "59Co", "quadrupole_coupling_size_MHz": 12.1, "highest_NQR_line_MHz": 2.6}}}, "structure": {"cell": {"a": 2.976, "c": 9.132}, "sites": [["Mg", "1a", 0, 0, 0], ["Ti", "2g", 0, 0, 0.3327], ["Co", "1d", 0.5, 0.5, 0.5], ["Co", "2h", 0.5, 0.5, 0.19]], "relaxed_in": "r²SCAN", "starting_structure": "a calculated one from the Open Quantum Materials Database"}, "ground_state": {"method": "r²SCAN", "program": "dft", "energy_above_hull_meV_per_atom": 20, "magnetic_order": "ferromagnetic"}, "notes_on_the_results": {"notes": ["By Löwdin's projections, Co1's d orbitals hold 7.84 electrons, and dxy + dx²−y² − (dxz + dyz)/2 − dz² is +0.02, with z along the axis of Vzz; Co2's d orbitals hold 7.98 electrons, and dxy + dx²−y² − (dxz + dyz)/2 − dz² is −0.05, with z along the axis of Vzz. These counts move charge from anions to cations, so they compare only between sites with like neighbours, and to about 0.03 electron. A positive imbalance makes Vzz more positive, but uneven p orbitals, which aren't counted, often outweigh it.", "At Mg and Ti, a coarser mesh of k-points may change the gradient by up to a quarter, or by 0.04 × 10²¹ V/m² where it is small."]}, "run_times": {"this_property": ["r²SCAN single point with electric field gradients, 2 runs (6 atoms, spin-polarised): 35 s (2,250 k-points) and 51 s (4,704 k-points) on 16 vCPUs (AMD EPYC).", "r²SCAN single point (6 atoms, 1,152 k-points, spin-polarised): 77 s on 4 vCPUs (AMD EPYC).", "Together these used 28 vCPU-minutes."]}}